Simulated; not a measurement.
{"formula": "Pt2Cu3Au", "space_group": "P4/mmm", "property": "optical response and colour of a metal", "method": {"name": "r²SCAN", "program": "dft", "known_error": "In our tests on 21 metals, its reflectance near 633 nm missed the measured one by 4 percentage points in the median, but by 19 to 28 in copper, TiN and AuAl₂, and in an earlier test by 38 in VN."}, "notes": ["The spectrum is that of independent particles, without local fields or spin–orbit coupling. The free electrons' damping isn't calculated, but taken as 0.1 eV. The transitions between bands are smeared by 0.1 eV, and their lifetimes, which would smooth peaks and dips, are left out.", "A reflectance is a flat surface's at normal incidence, and the colour is that of its mirror reflection in daylight. They and ε are means over polarisations. The film is free-standing and has that mean ε, and the sunlight is AM1.5G. The sphere is far smaller than the wavelength, and a value for a range is a mean over photon energy.", "r²SCAN puts the filled d bands of Cu too high, so any transitions from them begin too low, in a true metal by some tenths of an eV.", "The lowest plasmon is taken as the first energy at which ε₁ rises through zero with an ε₂ under 2, or under 5 if that zero is sharp."], "structure": {"cell": {"a": 2.794, "c": 10.598}, "sites": [["Pt", "2g", 0, 0, 0.1638], ["Cu", "1c", 0.5, 0.5, 0], ["Cu", "2h", 0.5, 0.5, 0.3263], ["Au", "1b", 0, 0, 0.5]], "relaxed_in": "r²SCAN", "starting_structure": "a calculated one from the Alexandria database"}, "values": {"unscreened_plasma_energy_of_free_electrons_eV": 6.73, "least_unscreened_plasma_energy_over_polarisations_eV": 6.31, "polarisation_of_plasmon_and_onset": "none, as they are those of the mean ε", "lowest_plasmon_eV": null, "interband_onset_eV": null, "reflectance_percent": {"450 nm": 57, "550 nm": 58, "633 nm": 66, "650 nm": 67}, "permittivity_at_633_nm": {"ε1": -10, "ε2": 16}, "interband_ε2": {"0.5 eV": 48, "0.75 eV": 32, "1 eV": 30, "1.25 eV": 27, "1.5 eV": 24, "2 eV": 15, "3 eV": 11, "5 eV": 5.2}, "plasmonic_quality_−ε1/ε2_at_633_nm": 0.65, "colour_CIELAB": {"L*": 81, "a*": 4, "b*": 3, "C*": 5}, "sunlight_absorbed_by_an_opaque_piece_percent": 31, "daylight_through_a_10_nm_film_percent": 28, "width_of_hyperbolic_range_eV": 0.0, "absorption_of_a_small_sphere_in_water_um2_per_um3": {"400 to 700 nm": 18, "700 to 1350 nm": 4.1}, "mean_interband_ε2_from_800_to_2500_nm": 31}, "ground_state": {"method": "r²SCAN", "program": "dft", "energy_above_hull_meV_per_atom": 10, "magnetic_order": "none"}, "notes_on_the_results": {"notes": ["The free electrons' plasma energy is 6.73 eV (6.9 across c and 6.3 along c). The mean ε₁ first rises through zero at 6.23 eV, but with an ε₂ of 4.8 that is too damped to count as a plasmon. With such a loss a zero counts only if its width is under a fifth of its energy, and this one's width is more than that energy. The mean ε has no plasmon up to 24 eV.", "The mean ε₂ of the transitions between bands is already over 1 at 0.3 eV, the lowest energy that is looked at, so no onset is given.", "At 633 nm, depending on the polarisation, it reflects 65% across c and 67% along c, a contrast of 2 points.", "The absorption of a small sphere of it in water has no strong, clear peak between 0.5 and 5 eV, but rises to 80 μm² per μm³ by 5 eV. The sphere's plasmon needs ε₁ near −3.5 and a small ε₂.", "From 5.45 eV to 7.45 eV, ε₁ is negative for one polarisation and positive for another, and that is the widest of several such stretches. But to count as hyperbolic it has to be larger in size than ε₂ in both, and no such range is 0.05 eV wide. Within that stretch it comes nearest at 6.44 eV, where ε is −0.44 + 4.8i across c and 0.58 + 4.5i along c."]}, "run_times": {"this_property": ["r²SCAN single point with independent-particle optics (6 atoms, 676 k-points, 338-point k-mesh for the optics, 96 bands, k·p interpolation between the k-points): 2.2 min on 4 vCPUs (AMD EPYC)."]}}